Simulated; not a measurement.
{"formula": "Ac3Al2CrO9", "space_group": "P-3m1", "property": "magnetocrystalline anisotropy and orbital moments", "method": {"name": "r²SCAN with spin–orbit coupling, in the projected form, by second variation", "program": "dft", "known_error": "On insulators with first-row d³ or high-spin d⁵ ions in our tests, it missed the measured anisotropy by up to 0.35 meV per magnetic atom. On eight of those in the DFT code, second variation missed by up to 0.13 meV, which was half of that crystal's measured value, and gave the wrong sign for one with a tiny anisotropy. r²SCAN has no unique form for spins that can tilt. On 60 random magnets with small cells, in the DFT code but with older PAW data and coarser k-meshes, the spin–orbit part in its multicollinear form, which we trust less, differed from the projected form's by a median of 21%, and had the other sign for 6. In the projected form, second variation came within 10% of self-consistent runs for 56 of the 58 of those that had both."}, "notes": ["These values belong to the calculated collinear order, which may well not be the real one, and another order would have others.", "Spin–orbit coupling is added to the collinear state by second variation. In r²SCAN the spin moments within atomic spheres are Cr ±2.36 μB. This calculation leaves out the U, so its moments and gap differ from the ground state's. Without spin–orbit coupling, and on a rough k-mesh, the gap is about 3.2 eV.", "With so heavy an element, second variation can be a third off a self-consistent result.", "The anisotropy is for 0 K, and includes the dipolar energy. We haven't tested the orbital moments against measurements.", "The remaining notes are on the crystal's structure and ground state.", "In our tests on oxides, the gap in r²SCAN with a U missed measured ones by 0.5 eV on average, and was about as often too wide as too narrow.", "r²SCAN+U can choose the wrong magnetic order, or give one to a crystal that really has none."], "structure": {"cell": {"a": 5.498, "c": 6.737}, "sites": [["Al", "2d", "1/3", "2/3", 0.3375], ["Cr", "1a", 0, 0, 0], ["Ac", "1b", 0, 0, 0.5], ["Ac", "2d", "1/3", "2/3", 0.8344], ["O", "3f", 0.5, 0, 0.5], ["O", "6i", 0.17, 0.83, 0.1712]], "relaxed_in": "r²SCAN+U (U = 1 eV on Cr)", "starting_structure": "a calculated one from the Alexandria database"}, "values": {"anisotropy_constant_MJ_per_m3": 0.0049, "anisotropy_energy_meV_per_magnetic_atom": 0.0053, "easy_axis": "a", "hard_axis": "[120]", "direction_is_clear_of_the_known_error": false, "orbital_moments_μB": {"spins along a": {"Cr": -0.021}, "spins along c": {"Cr": -0.021}}}, "ground_state": {"method": "r²SCAN+U", "program": "dft", "energy_above_hull_meV_per_atom": 0, "magnetic_order": "antiferromagnetic"}, "notes_on_the_results": {"notes": ["In the calculated order, spins are opposed in 2/3 of the Cr–Cr pairs at 5.50 Å and in none at 6.74 Å. The real crystal's pattern can be another.", "The easiest direction comes out as a. Spins along c cost 0.0053 meV per magnetic atom more, and along [120], the hardest, 0.0153. The barrier between the first two is K = 0.0049 MJ/m³. K is less than semilocal functionals usually miss by in an insulator, so which direction is easier isn't settled. The order has less symmetry than the crystal, and this is for the domain whose spins are reversed by the shortest step along [110] and kept by that along a.", "In meV per magnetic atom, the energy along c less that along a is made of +0.0041 from spin–orbit coupling in second variation and +0.0012 from the dipolar fields between the atoms (without a sample's shape). Half the change in each element's spin–orbit energy is Al +0.0000, Cr +0.0051, Ac −0.0009, O +0.0002. That splits what two elements cause together equally between them, and would add up to the first part if second order were exact.", "Orbital moments are means over a site's atoms, projected on orthogonalised (Löwdin) atomic orbitals, in second variation, and positive where parallel to the atom's spin.", "The dipolar part is summed over the spin density of the run without spin–orbit coupling. It leaves out each atom's field on itself, taking an atom to be all the points that lie nearest to it. With touching spheres as the atoms, it would be +0.0016 meV per magnetic atom, in place of +0.0012.", "In its projected form, r²SCAN sees the spin density only along the direction that is being tested, so a tilt of the spins away from that direction has no exchange field.", "By the DFT code's own check, second variation's spin–orbit part may be off even in sign, through terms of higher order in the coupling or too coarse a k-mesh.", "The finest k-mesh has 256 points, with a smearing of 0.05 eV. The directions are compared by their free energies at that smearing. The PAW data and the cutoff, of 594 eV, are the defaults of the DFT code."]}, "run_times": {"this_property": ["r²SCAN single point (30 atoms, 32 k-points, spin-polarised): 18 s on 8 vCPUs (Intel Xeon).", "NumPy and SciPy, dipolar sum over the spin density: 15 s on 8 vCPUs (Intel Xeon).", "r²SCAN single point with force-theorem magnetic anisotropy, continued from the converged state, 2 runs (30 atoms, 32 k-points, spin-polarised): 74 s and 3.6 min (256-point k-mesh for the non-self-consistent bands) on 8 vCPUs (Intel Xeon).", "Together these used 43 vCPU-minutes."]}}